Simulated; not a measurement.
{"formula": "NbRuRhGe", "space_group": "I-4m2", "property": "orbital make-up of the electronic states", "method": {"name": "r²SCAN, with Löwdin's projections of the states", "program": "our DFT code", "known_error": "In our tests on 61 crystals, our DFT code and VASP agreed within 0.05 eV on a centre and 1 point on a share nine times in ten, but another choice of orbitals often changes a share by 10 to 60% of itself, and typically moves a centre by 0.1 eV, or by 0.3 for an early metal's d and 0.7 for a metal's p."}, "notes": ["Our DFT code projects the states on free atoms' orbitals, made orthogonal by Löwdin's method, and our own script averages over energy, so counts and shares are approximate.", "A shell's centre is the mean energy of the middle 80% of its filled states, over all its element's atoms, and its marks are the means around their 10% and 90% points. Its count includes its share of the bonds, so a formally empty shell has one too.", "Energies are from the Fermi level, and states are counted down to −12 eV, or −17 for Nb 4d, Ge 4s and Ge 4p. A shell may have gaps between its marks, so its centre is a mean and needn't be a level. Weight in a distant band can pull a mark far out, and the centre too.", "Densities of states are of both spins, and are converged to about 5%, except beside narrow peaks and in dips. Those at the Fermi level are averaged over about 0.1 eV, so beside a steep edge they take in its tail.", "The rest of the states lies in shells that aren't named, such as most elements' outer s, or in no orbital, as between the atoms. Most metals' empty p shells aren't projected on, so their neighbours' counts and shares take in part of that weight."], "values": {"filled_shells": {"Nb 4d": {"electrons_per_atom": 4.1, "centre_eV": -3.58, "lower_mark_eV": -6.5, "upper_mark_eV": -1.3}, "Ru 4d": {"electrons_per_atom": 7.4, "centre_eV": -2.84, "lower_mark_eV": -5.3, "upper_mark_eV": -1.1}, "Rh 4d": {"electrons_per_atom": 8.3, "centre_eV": -3.36, "lower_mark_eV": -5.4, "upper_mark_eV": -1.3}, "Ge 4s": {"electrons_per_atom": 1.3, "centre_eV": -10.17, "lower_mark_eV": -11.0, "upper_mark_eV": -4.8}, "Ge 4p": {"electrons_per_atom": 2.8, "centre_eV": -4.62, "lower_mark_eV": -6.4, "upper_mark_eV": -1.6}}, "states_at_the_fermi_level_per_eV_per_atom": 0.28, "mean_states_per_eV_per_atom_in_ranges_from_the_fermi_level": {"−1.5 to 0 eV": 0.54, "−0.3 to 0 eV": 0.24, "0 to 0.3 eV": 0.48, "0 to 1.5 eV": 0.81}, "shares_at_the_fermi_level_percent": {"Nb 4d": 38, "Rh 4d": 24, "Ru 4d": 22, "Ge 4p": 11, "Ge 4s": 1, "the rest": 5}, "states_at_the_fermi_level_per_eV_per_atom_of_its_element": {"Nb 4d": 0.42, "Ru 4d": 0.25, "Rh 4d": 0.27, "Ge 4s": 0.006, "Ge 4p": 0.12}}, "structure": {"cell": {"a": 4.012, "c": 7.319}, "sites": [["Nb", "2a", 0, 0, 0], ["Ru", "2c", 0, 0.5, 0.25], ["Rh", "2d", 0, 0.5, 0.75], ["Ge", "2b", 0, 0, 0.5]], "relaxed_in": "r²SCAN", "starting_structure": "a calculated one from the Alexandria database"}, "ground_state": {"method": "r²SCAN", "program": "our DFT code", "energy_above_hull_meV_per_atom": 53, "magnetic_order": "none"}, "notes_on_the_results": {"notes": ["Within 1.5 eV of the Fermi level the density of states, per eV and atom and averaged over about 0.1 eV, is highest (1.14) at the lower end of that range. Within 1.5 eV of the Fermi level it is lowest (0.23) at −0.10 eV."]}, "run_times": {"this_property": ["Our DFT code, r²SCAN single point with density of states (4 atoms, 10×10×10 k-mesh, 19×19×19 k-mesh for the density of states): 49 s on 4 vCPUs (AMD EPYC)."]}}